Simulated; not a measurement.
{"formula": "SrCaPb2Cl8", "space_group": "P2/m", "property": "refractive index and optical absorption", "method": {"name": "r²SCAN with spin–orbit coupling, by independent particles, with the shift that would give HSE06's gap without the coupling, and without excitons, local fields or phonons", "program": "dft", "known_error": "In our tests it missed 15 measured gaps of compounds of Tl, Pb or Bi by 0.4 eV on average, mostly too low, and eight refractive indices were 4% too high."}, "notes": ["Each transition is smeared by 0.1 eV, which limits how well an onset is placed.", "In our tests on five halides of Tl or Pb, HSE06's gap with the coupling was 0.4 to 1.0 eV narrower than the measured one.", "The remaining notes are on the crystal's structure and ground state.", "Without spin–orbit coupling, the gap in r²SCAN+rVV10 of a halide of Tl or Pb is typically about 10% too narrow.", "With spin–orbit coupling a gap in r²SCAN+rVV10 is usually too narrow, so it needn't be nearer the real one than the gap without."], "values": {"refractive_index_at_long_wavelengths": 1.86, "electronic_permittivity": 3.45, "refractive_index_at_589_nm": 1.91, "refractive_index_at_589_nm_by_polarisation": {"at 30° from c": 1.88, "at 30° from a": 1.92, "along b": 1.94}, "birefringence_at_long_wavelengths": 0.057, "birefringence_at_589_nm": 0.063, "abbe_number": 22, "onset_of_direct_absorption_at_1_per_μm_eV": 4.29, "onset_above_band_gap_eV": 0.41, "onset_of_direct_absorption_at_10_per_μm_eV": 4.48, "direct_absorption_at_589_nm_per_μm": 0, "efficiency_of_an_ideal_solar_cell_0.5_μm_thick_by_direct_absorption_percent": 0.0}, "structure": {"cell": {"a": 6.468, "b": 8.672, "c": 6.531, "beta": 90.12}, "sites": [["Sr", "1a", 0, 0, 0], ["Ca", "1b", 0, 0.5, 0], ["Pb", "2l", 0.5, 0.2557, 0.5], ["Cl", "2m", 0.2512, 0, 0.6387], ["Cl", "2n", 0.2408, 0.5, 0.6553], ["Cl", "4o", 0.2404, 0.2616, 0.1402]], "relaxed_in": "r²SCAN+rVV10", "starting_structure": "a calculated one from the Alexandria database"}, "ground_state": {"method": "r²SCAN+rVV10", "program": "dft", "energy_above_hull_meV_per_atom": 64, "magnetic_order": "none"}, "notes_on_the_results": {"notes": ["Every transition is moved up by 0.54 eV, which without the coupling would make the least direct gap 4.50 eV, as in HSE06. The coupling narrows r²SCAN's least direct gap by 0.62 eV, to 3.34 eV, which the shift makes 3.88 eV. It narrows r²SCAN's band gap by 0.62 eV, and the same change turns the 4.50 eV in HSE06 into 3.88 eV.", "Direct absorption that is under 1 per μm, but can still matter in a thick piece, begins at the least direct gap of 3.88 eV.", "The polarisations' onsets lie close together: their spread, from where one reaches 1 per μm to where all do, is 0.06 eV.", "Up to 11 eV, the mean ε₂, smoothed by 0.1 eV, has peaks of 3.1 at 4.8 eV, 4.4 at 6.3 eV and 4.1 at 7.9 eV.", "Without the coupling, by the same functional and shift, absorption would reach 1 per μm at 4.98 eV, which is 0.48 eV above its band gap of 4.50 eV; the spread between polarisations would be 0.48 eV; the index at 589 nm would be 1.88; the Abbe number would be 26.7; a film's efficiency would be 0.0%."]}, "run_times": {"this_property": ["r²SCAN single point, 2 runs (12 atoms): 13 s (36 k-points) and 21 s (96 k-points) on 4 vCPUs (Intel Xeon).", "r²SCAN single point with band energies (12 atoms, 36 k-points, bands at 88 k-points): 20 s on 16 vCPUs (Intel Xeon).", "r²SCAN single point with band energies, 2 runs (12 atoms, 36 k-points): 25 s (bands at 17 k-points) and 29 s (bands at 20 k-points) on 4 vCPUs (Intel Xeon).", "HSE06 single point with band energies (12 atoms, 16 k-points, bands at 4 k-points): 17 s on 16 vCPUs (Intel Xeon).", "r²SCAN+SOC single point with band energies (12 atoms, 36 k-points, with a search for the band edges over many further k-points): 20 s on 16 vCPUs (Intel Xeon).", "r²SCAN+SOC single point with independent-particle optics (12 atoms, 36 k-points, 972-point k-mesh for the optics, 254 bands): 16 min on 16 vCPUs (Intel Xeon).", "r²SCAN single point with independent-particle optics (12 atoms, 36 k-points, 972-point k-mesh for the optics, 127 bands): 48 s on 16 vCPUs (Intel Xeon).", "r²SCAN single point with independent-particle optics (12 atoms, 54 k-points, 127 bands, k·p interpolation between the k-points): 3.1 min on 4 vCPUs (Intel Xeon).", "Together these used 5.0 vCPU-hours."]}}